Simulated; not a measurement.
{"formula": "LaPt2Ga2", "space_group": "P4/nmm", "property": "relaxed structure and formation energy", "method": {"name": "r²SCAN", "program": "our DFT code", "known_error": "On alloys and other crystals with few anions or none in our tests, it missed measured formation enthalpies by 0.05 eV per atom and volumes by 1.5% on average. Its competing phases and elements may have used any of our builds. Put on one zero, their energies agreed within 0.13 meV per atom in nine of ten, but about one magnetic run in fifty ended in another state."}, "notes": ["A learned potential took the relaxation's first steps, and DFT finished it. No distortion of lower symmetry was looked for, except any that an order of spins or orbitals brings, so the crystal may be unstable against one.", "The values with spin–orbit coupling rest on a further run, with no atom moved. All the others leave it out. In our tests on six compounds, our DFT code and VASP differed by 0.01 eV per atom on average in the coupling's effect on the formation energy.", "The hull is built from a list of measured and predicted phases of these elements, in the same method. Most of those were relaxed by a learned potential and then loosely by DFT, which in a few left the potential's cell as it was.", "In our tests the cohesive energies of 22 transition metals missed by 0.4 eV per atom on average, and a compound carries its elements' errors in proportion.", "The states at the Fermi level are averaged over about 0.1 eV.", "A label such as Pt1 counts that element's sites, in the structure's order.", "The formation energy is relative to double hcp La, fcc Pt and α-Ga.", "Our list of phases has no other structure of this formula, so none was compared."], "caution": "Some of these results are doubtful; see the notes after them.", "structure": {"origin_choice": 2, "cell": {"a": 4.373, "c": 10.218}, "sites": [["La", "2c", 0.25, 0.25, 0.253], ["Pt", "2a", 0.75, 0.25, 0], ["Pt", "2c", 0.25, 0.25, 0.63], ["Ga", "2b", 0.75, 0.25, 0.5], ["Ga", "2c", 0.25, 0.25, 0.8735]], "relaxed_in": "r²SCAN", "before_relaxation": {"source": "a calculated one from the Alexandria database", "space_group": "P4/nmm", "origin_choice": 2, "cell": {"a": 4.384, "c": 10.358}, "sites": [["La", "2c", 0.25, 0.25, 0.2528], ["Pt", "2a", 0.75, 0.25, 0], ["Pt", "2c", 0.25, 0.25, 0.6304], ["Ga", "2b", 0.75, 0.25, 0.5], ["Ga", "2c", 0.25, 0.25, 0.873]]}}, "values": {"formation_energy_eV_per_atom": -1.074, "energy_above_hull_meV_per_atom": 0, "cohesive_energy_eV_per_atom": 5.27, "band_gap_eV": 0.0, "states_at_fermi_level_per_eV_per_atom": 0.67, "unenhanced_sommerfeld_coefficient_mJ_per_K2_per_mol_of_atoms": 1.58, "density_g_per_cm3": 11.36, "volume_Å3_per_atom": 19.54, "magnetic_order": "none", "formation_energy_with_spin_orbit_eV_per_atom": -1.057, "band_gap_with_spin_orbit_eV": 0.0, "states_at_fermi_level_with_spin_orbit_per_eV_per_atom": 0.63, "dimensions_of_bonding": 3, "is_polar": false, "nearest_neighbours_Å": {"Pt–Ga": 2.49, "La–Pt": 3.31}, "neighbours": {"La": "8 Pt (4 at 3.31 and 4 at 3.39 Å) and 8 Ga (4 at 3.34 and 4 at 3.35 Å)", "Pt1": "4 Ga at 2.54 Å, 4 Pt at 3.09 Å and 4 La at 3.39 Å [distorted cuboctahedron]", "Pt2": "5 Ga (1 at 2.49 and 4 at 2.56 Å) and 4 La at 3.31 Å", "Ga1": "4 Pt at 2.56 Å, 4 Ga at 3.09 Å and 4 La at 3.34 Å", "Ga2": "5 Pt (1 at 2.49 and 4 at 2.54 Å) and 4 La at 3.35 Å"}, "lowest_mixture_of_other_formulas": [{"formula": "La2Pt3Ga5", "space_group": "Ibam", "share_of_atoms": 0.5, "formation_energy_eV_per_atom": -1.019, "structure_is_from": "Alexandria"}, {"formula": "LaPt3Ga2", "space_group": "P6/mmm", "share_of_atoms": 0.3, "formation_energy_eV_per_atom": -1.013, "structure_is_from": "the Materials Project"}, {"formula": "LaPt2Ga", "space_group": "Pnma", "share_of_atoms": 0.2, "formation_energy_eV_per_atom": -1.121, "structure_is_from": "Alexandria"}], "energy_above_that_mixture_meV_per_atom": -37}, "notes_on_the_results": {"notes": ["In a separate calculation of its elastic constants at 0 K, a strain lowered the structure's energy, so it came out mechanically unstable. These values are for it undistorted.", "The relaxed crystal is itself among the listed phases, one built by analogy with a form of LaPd₂Ga₂.", "No lower state came from starting with parallel or opposed spins."]}, "run_times": {"relaxation_and_ground_state": ["The learned potential PET-MAD, first guess at the structure, which DFT may not use (10 atoms): 13 s on 4 vCPUs (Intel Xeon).", "Our DFT code, r²SCAN single point, 9 runs (10 atoms): from 8 s (196 k-points, light settings) to 21 s (192 k-points, spin-polarised, light settings) on 4 vCPUs (AMD EPYC), summing to 2.2 min.", "Our DFT code, r²SCAN single point, 3 runs (20 atoms, spin-polarised, light settings): from 13 s (98 k-points) to 24 s (96 k-points) on 16 vCPUs (AMD EPYC), summing to 53 s.", "Our DFT code, r²SCAN relaxation (10 atoms, 196 k-points, 5 steps): 23 s on 4 vCPUs (AMD EPYC).", "Our DFT code, r²SCAN single point with band energies (10 atoms, 256 k-points, bands at 115 k-points): 9 s on 16 vCPUs (AMD EPYC).", "Our DFT code, r²SCAN single point with density of states (10 atoms, 147 k-points, 1,176-point k-mesh for the density of states): 7 s on 16 vCPUs (AMD EPYC).", "Our DFT code, r²SCAN+SOC single point with density of states (10 atoms, 147 k-points, 1,176-point k-mesh for the density of states): 28 s on 16 vCPUs (AMD EPYC).", "Together these used 37 vCPU-minutes."]}}